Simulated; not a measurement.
{"formula": "Sc6AtO12", "space_group": "R-3", "property": "relaxed structure and formation energy", "method": {"name": "r²SCAN", "program": "our DFT code", "known_error": "On oxides and halides in our tests, it missed measured formation enthalpies by 0.07 eV per atom and volumes by 1% on average."}, "notes": ["A learned potential took the relaxation's first steps, and DFT finished it. No distortion of lower symmetry was looked for, except any that an order of spins or orbitals brings, so the crystal may be unstable against one.", "The values with spin–orbit coupling rest on a further run, with no atom moved and the spins started along c. All the others leave it out. In our tests on six compounds, our DFT code and VASP differed by 0.01 eV per atom on average in the coupling's effect on the formation energy.", "A label such as O1 counts that element's sites, in the structure's order.", "Our list of phases has no other structure of this formula, so none was compared.", "Nearly all the compounds of At from which the hull is built are copies of like elements' compounds, so a missing competing phase is likelier than usual.", "Spin–orbit coupling, left out unless a result names it, is strong in At. In our r²SCAN tests it raised four astatides' formation energies by 0.2 eV per At atom, lowered KAtF₄'s by as much, and narrowed the astatides' gaps by up to 0.9 eV.", "Astatine has no stable isotope, so this crystal is radioactive.", "Its gap is called direct or indirect in the zone of the magnetic cell, which is twice as large as the crystal's primitive cell and folds its bands.", "r²SCAN can choose the wrong magnetic order, or give one to a crystal that really has none."], "caution": "Some of these results are doubtful; see the notes after them.", "values": {"formation_energy_eV_per_atom": -3.091, "energy_above_hull_meV_per_atom": 16, "band_gap_eV": 0.56, "gap_is_direct": false, "least_direct_gap_eV": 0.57, "density_g_per_cm3": 4.94, "volume_Å3_per_atom": 11.87, "magnetic_order": "antiferromagnetic", "kind_of_order_is_decided_in_this_method": true, "net_moment_μB_per_formula_unit": 0.0, "formation_energy_with_spin_orbit_eV_per_atom": -3.052, "band_gap_with_spin_orbit_eV": 0.57, "dimensions_of_bonding": 3, "is_polar": false, "nearest_neighbours_Å": {"Sc–O": 2.06, "At–O": 2.07}, "neighbours": {"Sc": "7 O (6 at 2.06 to 2.18 and 1 at 2.79 Å)", "At": "6 O at 2.07 Å", "O1": "4 Sc at 2.06 to 2.17 Å", "O2": "1 At at 2.07 Å and 3 Sc (1 at 2.15, 1 at 2.18 and 1 at 2.79 Å)"}, "shortest_distances_of_other_pairs_Å": {"Sc–Sc": 3.25}, "lowest_mixture_of_other_formulas": [{"formula": "Sc2O3", "space_group": "Ia-3", "share_of_atoms": 0.789, "formation_energy_eV_per_atom": -3.857, "structure_is_from": "the Materials Project"}, {"formula": "At2O5", "space_group": "P2_1/c", "share_of_atoms": 0.184, "formation_energy_eV_per_atom": -0.33, "structure_is_by_analogy": true}, {"formula": "O2", "space_group": "C2/m", "share_of_atoms": 0.026, "formation_energy_eV_per_atom": -0.028, "structure_is_from": "the Materials Project"}], "energy_above_that_mixture_meV_per_atom": 16}, "structure": {"cell": {"a": 9.42, "c": 8.805}, "sites": [["Sc", "18f", 0.0283, 0.2441, 0.6372], ["At", "3a", 0, 0, 0], ["O", "18f", 0.0226, 0.2139, 0.3929], ["O", "18f", 0.0215, 0.1971, 0.8774]], "relaxed_in": "r²SCAN", "before_relaxation": {"source": "a guess, made by putting other elements into another crystal's structure, with its cell estimated from like compounds, by learned potentials and a fit to DFT's volumes", "space_group": "R-3", "cell": {"a": 9.389, "c": 8.815}, "sites": [["Sc", "18f", 0.0296, 0.2446, 0.6376], ["At", "3a", 0, 0, 0], ["O", "18f", 0.0241, 0.2146, 0.3937], ["O", "18f", 0.025, 0.2003, 0.8794]]}}, "notes_on_the_results": {"notes": ["The hull is built from a list of measured and predicted phases of these elements, in the same method. Most of those were relaxed by a learned potential and then loosely by DFT, which in a few left the potential's cell as it was. Unlike the crystal, the competing phases and elements weren't searched for opposed orders of spins that no one atom holds, which could lower some of them.", "Through its 7 O, Sc shares edges with 8 Sc and 1 At, and corners with 2 Sc and 1 At. Through its 6 O, At shares edges with 6 Sc, and corners with 6 Sc.", "The formation energy is relative to hcp Sc (ferromagnetic in r²SCAN, unlike the real metal; the moments lower that metal by about 40 meV per Sc atom), solid At₂ (a calculated form, as the solid has never been made) and O₂ molecules.", "The relaxed crystal is itself among the listed phases, one built by analogy with a form of Sc₆IO₁₂.", "Each spin is spread over several atoms or lies between them. The spin density's absolute value adds up to 1.06 μB per formula unit, and the moments within atomic spheres, without their signs, to 0.85. The state that counts as parallel spins has a net moment of 1.00 μB per formula unit.", "Spin–orbit coupling changes the gap by at most a third, and on average narrows the direct gaps by under a third of the least one, so the bands are taken not to be inverted by it. Its band edges weren't searched for again with spin–orbit coupling, so its gap with that may be too wide.", "Where a spin is spread over several atoms, as here, the gap in r²SCAN was typically about half of HSE06's in our tests."]}, "run_times": {"relaxation_and_ground_state": ["The learned potential PET-MAD, first guess at the structure, which DFT may not use (19 atoms): 10 s on 4 vCPUs (AMD EPYC).", "Our DFT code, r²SCAN single point, 16 runs: from 10 s (19 atoms, 20 k-points, spin-polarised, light settings) to 17 min (38 atoms, 80 k-points, spin-polarised) on 4 vCPUs, summing to 56 min.", "Our DFT code, r²SCAN single point, 7 runs: from 9 s (38 atoms, 50 k-points, spin-polarised, light settings) to 42 s (19 atoms, 160 k-points, spin-polarised) on 16 vCPUs, summing to 2.5 min.", "Our DFT code, r²SCAN relaxation, 3 runs (19 atoms): from 19 s (160 k-points, 2 steps) to 85 s (100 k-points, spin-polarised, 9 steps) on 16 vCPUs (Intel Xeon), summing to 2.1 min.", "Our DFT code, r²SCAN single point with band energies, 2 runs (38 atoms, 80 k-points, spin-polarised): 1.8 min (bands at 72 k-points) and 2.1 min (bands at 71 k-points) on 16 vCPUs (Intel Xeon).", "Our DFT code, r²SCAN single point with band energies (38 atoms, 3×3×3 k-mesh, bands at 10 k-points, spin-polarised): 95 s on 4 vCPUs (Intel Xeon).", "Our DFT code, r²SCAN+SOC single point with band energies (38 atoms, 3×3×3 k-mesh, bands at 10 k-points): 25 min on 4 vCPUs (Intel Xeon).", "Together these used 7.8 vCPU-hours."]}}